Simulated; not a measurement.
{"subject": "A step of wet etching: the Si–H bond of SiH(GeH₃)₂–H, attacked in water by H₂O₂ with HCl, as an oxidant, with 3 further water molecules", "context": "The cluster is a free molecule that stands for one site of SiGe, with no lattice to hold it. The etchant is met in the SC-2 clean. Clusters and etchants are crossed systematically, so this needn't be a workable etch, and one step's rate isn't a film's etch rate.", "cluster_smiles": "[GeH3][SiH:1]([GeH3])[H:2]", "etchant_smiles": "[OH:3][OH:4].Cl", "numbered_atoms": "1 is the centre, 2 leaves it, and 3 or an atom like it attacks, and parts from 4. Protons on N, O, S and halogens are free to move, so the names are of the starting forms.", "total_charge": 0, "method": {"search": "A learned potential (OrbMol-v2), with a correction for the solvent that we fitted to DFT, searched at random for the complexes, intermediates and saddles, with protons passing directly or by way of the other molecules. It kept only paths on which the named etchant breaks the named bond, though a water may bind the centre too, and which leave the cluster's other bonds whole. So an attack by another of the molecules, on another bond or on a capping group may be faster. Most of that search ran on a quicker network that we taught to copy the potential, which then refined the lowest. A further search sought only a 1,2-shift, in which the oxidant's O binds one end of the bond, and the other end moves on to it as the oxidant splits. All structures are closed shells, so no path by way of radicals, or of the solid's own electrons and holes, was searched.", "structures_and_vibrations": "B3LYP-D4 in PySCF, in a C-PCM continuum of water with SMD's radii (but at least 2 Å for metals), then converged the lowest candidates, followed each saddle downhill to both its ends by relaxations in short steps, and gave the vibrations, by differences of its forces. Its basis is def2-SVP on H to F, and def2-TZVP on heavier atoms without the main groups' f functions, with diffuse functions on N, chalcogens and halogens. Every structure, vibration and energy here is from DFT or beyond. ", "energies": "Final energies are single points by PySCF, in the def2-TZVPD basis with density fitting, in SMD's continuum of water at 25 °C, with SMD18's radii for Br and I and at least 2 Å for each metal. Elements past Kr have def2's scalar-relativistic core potentials, and there is no other relativity, no spin–orbit coupling and no counterpoise correction. The second continuum is C-PCM, with 1.2 times the van der Waals radii (1.32 Å for H, and at least 2.4 Å for metals) and no surface tensions. The values in a vacuum are on the same structures. There most ions with two or more negative charges don't bind their last electrons, which only the basis holds in. CCSD(T) is a composite estimate of its basis limit in a vacuum, with ωB97M-V's solvation energy added: Hartree–Fock in quadruple zeta, MP2's correlation extrapolated from triple and quadruple zeta (both by PySCF), and Psi4's DLPNO-CCSD(T) less its local MP2 in triple zeta, with its normal cut-offs, but for a tight one on pairs and looser ones on triples. The bases are jun-cc-pV(n+d)Z for H, B to F and Al to Cl, cc-pwCVnZ for the d block, and aug-cc-pwCVnZ less its highest diffuse shell for the heavier p block, with core potentials from Cu on. The d block's outer cores and the heavier p block's d shells are correlated, and other cores are frozen. On 14 small reactions of ours, the local approximation was 0.014 eV (0.6% of their mean size) from canonical CCSD(T) on average, and at most 0.04 eV (3%), and bound every complex a little too weakly.", "charges_and_bond_orders": "Charges, Wiberg's bond orders (both in intrinsic atomic orbitals) and frontier levels are ωB97M-V's in SMD. Atoms are numbered by their lines in that point's own structure, and angles are in degrees.", "free_energies": "A free energy adds to each method's energy the zero-point and thermal terms of a rigid rotor and harmonic oscillator, with Grimme's free-rotor entropy for soft modes, at 1 mol/L. Each state is the lowest arrangement that was found for it, with no symmetry number or entropy of conformers, so values are for one bond. Changes of conformer and of hydrogen bonds, the moves of protons away from an intermediate's centre or within the reactants' and products' complexes, and a metal's uptake of water are all taken to be fast.", "barriers_and_rates": "The barrier is the largest rise in free energy along the path, from the separate reactants, their complex, or any intermediate that is reached before that rise's top. B3LYP-D4, with estimated thermal terms, judges which minima off the path are so reached. But where such a minimum seemed deep enough to raise the barrier, and its way in lay within about 30 kJ/mol of that top, ωB97M-V at 25 °C settles it for all methods. Every method's barrier is along the path that is lowest by ωB97M-V, which needn't be its own lowest. Rates are Eyring's, with no tunnelling or recrossing. The continuum is that of pure water at 25 °C at every temperature, which is a rough stand-in for a hot or concentrated bath, and its own entropy is counted in the energy. Bringing molecules together costs a gas's entropy here, so a barrier from the separate reactants probably grows too fast with temperature, by roughly 15 kJ/mol in 100 K, and these rates give no reliable activation energy."}, "known_errors": "These calculations missed their check against measurements, in every method. On 31 measured rates of molecules in water, ωB97M-V's barriers are 13 kJ/mol (17%) off on average, which is over a hundredfold in rate. It orders 49 of 53 clearly different pairs of molecules' rates rightly, but its differences are about as far off as the measured ones are large. Against 19 etch rates of Si, Ge and their compounds, each taken as one site's barrier, it's 27 kJ/mol (30%) off, and orders only 16 of 21 clear pairs rightly, so it doesn't predict selectivities. Its 22 activation energies are 30 kJ/mol (51%) too low on average. No molecule tested an oxidation, fluoride's attack on Si, or any bond of Si or Ge but Si–O, and nothing tested HfO₂, ZrO₂, a low-k film or any III–V compound but AlN. For Si–Si and Si–H bonds, ωB97M-V's barriers are 4 kJ/mol (5%) off on average against five etch rates of silicon, in baths with no oxidant. In our oxidations by peroxides, ωB97M-V is on average 14 kJ/mol (about 12% of the barrier) above CCSD(T) at 100 highest saddles whose O–O is over 1.7 Å, by up to 49, but on average level with it at 292 shorter ones. So a barrier with a long O–O is probably too high, and its choice between two mechanisms with unlike O–O lengths is unreliable. The products' complex is the lowest oxidised form that was found, which may lie further steps beyond the last saddle. In our own tests, three new searches in place of the one, with an earlier and less thorough way of following them up, moved 102 barriers by 4 kJ/mol (6%) on average, 13 of them by over 10, and by at most 26. Converging and vibrating the structures again in a triple-zeta basis on every atom moved 21 smaller cases' barriers by 1.2 kJ/mol (1.4%) on average, and by at most 4. The forces leave out the grid's response. Adding it, on a finer grid, moved 34 structures' free energies by 0.3 kJ/mol on average (0.4% of a typical barrier), and by at most 3.", "separate_reactants": {"about": "The zero of every level is the cluster alone at 1 mol/L, and the etchant together with its waters at 1 mol/L, each in the continuum. That leaves out the coming together of Cl⁻, H₃O⁺ and H₂O₂ from a dilute bath, whose free energy is +42 kJ/mol by ωB97M-V at 1 mol/L, from three waters round each.", "cluster": {"centre": "Si2", "centre's_charge": 0.28, "centre's_neighbours": [{"atoms": "Si2–H7", "group": "H, which leaves", "length_ang": 1.488, "bond_order": 0.96, "charge": -0.12}, {"atoms": "Si2–Ge1", "group": "GeH₃", "length_ang": 2.391, "bond_order": 1.0, "charge": 0.23, "angle_from_the_leaving_atom": 110}, {"atoms": "Si2–Ge3", "group": "GeH₃", "length_ang": 2.39, "bond_order": 1.0, "charge": 0.23, "angle_from_the_leaving_atom": 110}, {"atoms": "Si2–H8", "group": "H", "length_ang": 1.488, "bond_order": 0.96, "charge": -0.12, "angle_from_the_leaving_atom": 108}], "highest_filled_eV": -9.557, "lowest_empty_eV": 1.316}, "etchant_with_its_waters": {"molecules": "H₂O₂ + Cl⁻ + H₃O⁺ + 2 H₂O", "highest_filled_eV": -9.955}}, "mechanism": "oxidation in one step", "lowest_path_found": [{"point": "the reactants' complex", "molecules": "Ge₂SiH₈ + H₂O₂ + Cl⁻ + H₃O⁺ + 2 H₂O", "free_energy_at_25_C_kJ_per_mol": {"ωB97M-V": 32.7, "PBE0-D3(BJ)": 30.6, "r²SCAN-D4": 31.5, "LC-ωPBE-D3(BJ)": 30.6, "ωB97M-V in C-PCM": 51.2}, "energy_without_thermal_terms_by_ωB97M-V_kJ_per_mol": -18.4, "centre": "Si2", "centre's_charge": 0.28, "centre's_neighbours": [{"atoms": "Si2–H4", "group": "H, which leaves", "length_ang": 1.485, "bond_order": 0.96, "charge": -0.12}, {"atoms": "Si2–Ge1", "group": "GeH₃", "length_ang": 2.389, "bond_order": 1.0, "charge": 0.23, "angle_from_the_leaving_atom": 110}, {"atoms": "Si2–Ge3", "group": "GeH₃", "length_ang": 2.393, "bond_order": 1.0, "charge": 0.23, "angle_from_the_leaving_atom": 110}, {"atoms": "Si2–H14", "group": "H", "length_ang": 1.488, "bond_order": 0.96, "charge": -0.11, "angle_from_the_leaving_atom": 108}]}, {"point": "saddle 1", "what": "Between the two ends of its descents, Si2–O6 forms, H4–O5 forms, Si2–H4 breaks, O5–O6 breaks and H25 moves from O10 to O5.", "unstable_mode_per_cm": "798i", "that_mode_mostly_changes": ["Si2–H4", "O5–O6", "Si2–O6"], "free_energy_at_25_C_kJ_per_mol": {"ωB97M-V": 141.9, "PBE0-D3(BJ)": 118.6, "r²SCAN-D4": 86.5, "LC-ωPBE-D3(BJ)": 162.2, "ωB97M-V in C-PCM": 143.1}, "energy_without_thermal_terms_by_ωB97M-V_kJ_per_mol": 98.9, "centre": "Si2", "centre's_charge": 0.33, "centre's_neighbours": [{"atoms": "Si2–H4", "group": "H, which leaves", "length_ang": 1.573, "bond_order": 0.67, "charge": -0.03}, {"atoms": "Si2–Ge1", "group": "GeH₃", "length_ang": 2.392, "bond_order": 0.99, "charge": 0.25, "angle_from_the_leaving_atom": 107}, {"atoms": "Si2–Ge3", "group": "GeH₃", "length_ang": 2.394, "bond_order": 0.99, "charge": 0.26, "angle_from_the_leaving_atom": 107}, {"atoms": "Si2–O6", "group": "OH(O)", "length_ang": 2.96, "bond_order": 0.11, "charge": -0.39, "hydrogen_bonds_accepted": 0, "angle_from_the_leaving_atom": 8}, {"atoms": "Si2–H14", "group": "H", "length_ang": 1.49, "bond_order": 0.95, "charge": -0.1, "angle_from_the_leaving_atom": 101}], "other_changing_bonds": [{"atoms": "O5–O6", "length_ang": 1.728, "bond_order": 0.66}, {"atoms": "O5–H25", "length_ang": 1.042, "bond_order": 0.62}, {"atoms": "O10–H25", "length_ang": 1.496, "bond_order": 0.21}]}, {"point": "the products' complex", "molecules": "Ge₂SiH₈O + H₃O⁺ + Cl⁻ + 3 H₂O", "free_energy_at_25_C_kJ_per_mol": {"ωB97M-V": -402.0, "PBE0-D3(BJ)": -401.1, "r²SCAN-D4": -401.1, "LC-ωPBE-D3(BJ)": -405.9, "ωB97M-V in C-PCM": -395.5}, "energy_without_thermal_terms_by_ωB97M-V_kJ_per_mol": -459.7, "centre": "Si2", "centre's_charge": 0.75, "centre's_neighbours": [{"atoms": "Si2–H4", "group": "H(O), which leaves", "length_ang": 2.918, "bond_order": 0, "charge": 0.41}, {"atoms": "Si2–Ge1", "group": "GeH₃", "length_ang": 2.394, "bond_order": 0.97, "charge": 0.2}, {"atoms": "Si2–Ge3", "group": "GeH₃", "length_ang": 2.394, "bond_order": 0.96, "charge": 0.19}, {"atoms": "Si2–O6", "group": "OH", "length_ang": 1.681, "bond_order": 0.72, "charge": -0.87, "hydrogen_bonds_accepted": 0}, {"atoms": "Si2–H14", "group": "H", "length_ang": 1.488, "bond_order": 0.91, "charge": -0.15}], "imaginary_modes_counted_as_real_per_cm": ["7i"]}], "barrier": {"at_25_C_kJ_per_mol": {"ωB97M-V": 141.9, "PBE0-D3(BJ)": 118.6, "r²SCAN-D4": 86.5, "LC-ωPBE-D3(BJ)": 162.2, "ωB97M-V in C-PCM": 143.1}, "range_over_the_methods_kJ_per_mol": 75.7, "that_range_as_percent_of_ωB97M-V's_barrier": 53, "by_ωB97M-V_it_runs": "from the separate reactants to saddle 1", "its_parts_by_ωB97M-V_kJ_per_mol": {"energy_in_a_vacuum": 69.1, "the_continuum": 29.8, "zero_point_energy": -7.1, "thermal_enthalpy": 3.0, "minus_T_times_entropy": 47.0}, "the_same_rise_by_the_structures'_B3LYP-D4_kJ_per_mol": 114.7}, "rates": [{"celsius": 25, "barrier_by_ωB97M-V_kJ_per_mol": 141.9, "log10_of_the_rate_per_second_with_1_mol_per_L_of_etchant_with_its_parts_together": {"ωB97M-V": -12.1, "PBE0-D3(BJ)": -8.0, "r²SCAN-D4": -2.4, "LC-ωPBE-D3(BJ)": -15.6, "ωB97M-V in C-PCM": -12.3}}, {"celsius": 80, "barrier_by_ωB97M-V_kJ_per_mol": 151.2, "log10_of_the_rate_per_second_with_1_mol_per_L_of_etchant_with_its_parts_together": {"ωB97M-V": -9.5, "PBE0-D3(BJ)": -6.1, "r²SCAN-D4": -1.3, "LC-ωPBE-D3(BJ)": -12.5, "ωB97M-V in C-PCM": -9.7}}], "net_reaction": {"about": "That bond's reaction with the neutral reagent, between separate molecules in the continuum with no explicit water, each at 1 mol/L but for water, which is pure. The path's own products may differ from these, as by taking up water. Against eight measured equilibria, ωB97M-V's net reactions are 28 kJ/mol (109%) too favourable for the four in which HF replaces a borate's OH, and 6 (47%) off on average for the rest.", "smiles": "OO + [GeH3][SiH2][GeH3] >> O + O[SiH]([GeH3])[GeH3]", "free_energy_at_25_C_kJ_per_mol": {"ωB97M-V": -401.6, "PBE0-D3(BJ)": -395.4, "r²SCAN-D4": -398.2, "LC-ωPBE-D3(BJ)": -402.0, "CCSD(T)": -413.0, "ωB97M-V in C-PCM": -399.1}, "energy_without_thermal_terms_by_ωB97M-V_kJ_per_mol": -418.6}, "other_saddles_or_held_points": {"about": "These are the structures' own B3LYP-D4 energies, with no thermal terms, above the reactants' complex. None is on the paths above.", "list": [{"between": ["the reactants' complex", "the products' complex"], "is_a_saddle": true, "energy_kJ_per_mol": 123.5, "changing_bonds_ang": ["Si–H 1.54", "Si–O 1.88", "H–O 1.83", "O–O 1.63", "O–H 1.08", "O–H 1.08", "O–H 1.38", "O–H 1.40"]}, {"between": ["the products' complex", "an adduct"], "is_a_saddle": true, "energy_kJ_per_mol": 128.2, "changing_bonds_ang": ["Si–H 1.55", "H–O 1.78", "O–O 1.66", "O–H 1.33", "O–H 1.11"]}]}, "starts_in_the_search": 10681, "series": ["Si–H, with H or GeH₃ on the centre, in which what changes is the number of GeH₃ groups on the centre", "MH–H with two M′H₃ groups, in which what changes is the elements M and M′", "SiH(GeH₃)₂–H with each etchant"], "structures_ang": {"the separate cluster": ["Ge -1.961 -0.333 0.190", "Si 0.163 0.576 0.803", "Ge 1.845 -0.081 -0.761", "H -2.370 0.162 -1.212", "H -1.897 -1.874 0.157", "H -3.062 0.081 1.189", "H 0.534 0.108 2.167", "H 0.075 2.062 0.844", "H 1.973 -1.617 -0.805", "H 3.225 0.506 -0.394", "H 1.476 0.410 -2.177"], "the reactants' complex": ["Ge -2.798 1.169 0.490", "Si -0.733 2.366 0.597", "Ge -0.027 2.907 -1.624", "H 0.304 1.535 1.261", "O -0.647 -2.345 0.545", "O -0.554 -1.504 1.709", "Cl 2.518 -0.948 1.874", "O -0.021 -1.021 -1.546", "O 2.236 -0.109 -1.063", "O 1.493 -3.820 0.983", "H -3.916 2.094 -0.039", "H -3.235 0.628 1.867", "H -2.671 -0.020 -0.483", "H -0.903 3.612 1.393", "H 1.511 3.024 -1.716", "H -0.644 4.240 -2.096", "H -0.474 1.804 -2.607", "H -0.302 -1.536 -0.697", "H 0.396 -1.202 1.713", "H 2.007 -3.050 1.319", "H 0.932 -0.572 -1.358", "H -0.677 -0.315 -1.700", "H 2.302 0.856 -1.147", "H 2.388 -0.309 -0.100", "H 0.066 -3.045 0.695", "H 1.448 -4.438 1.730"], "saddle 1": ["Ge -2.586 -0.443 1.621", "Si -1.683 1.664 0.938", "Ge -0.229 2.776 2.481", "H -0.869 1.418 -0.384", "O 1.055 0.278 -2.601", "O 0.027 0.870 -1.344", "Cl 1.406 -0.337 1.122", "O 3.293 0.250 -1.308", "O -0.031 -2.833 -0.140", "O 0.182 -2.100 -2.724", "H -1.655 -1.134 2.630", "H -3.959 -0.202 2.282", "H -2.781 -1.359 0.397", "H -2.762 2.569 0.451", "H 0.164 1.824 3.623", "H 1.037 3.273 1.762", "H -0.972 3.991 3.076", "H 2.919 -0.003 -0.431", "H 0.516 0.420 -0.580", "H 0.098 -2.425 -1.785", "H 1.983 0.263 -2.163", "H 3.882 -0.480 -1.558", "H 0.399 -2.080 0.330", "H -0.963 -2.786 0.128", "H 0.726 -0.708 -2.665", "H 0.801 -2.708 -3.159"], "the products' complex": ["Ge -1.684 1.574 2.365", "Si -1.745 1.138 0.013", "Ge -0.185 2.535 -1.148", "H -0.408 -1.003 -1.451", "O 0.323 -1.428 -2.009", "O -1.420 -0.476 -0.323", "Cl -0.347 -2.239 1.905", "O 2.407 -0.183 -1.305", "O 1.883 -0.069 1.337", "O 0.626 -3.635 -0.729", "H -2.587 0.609 3.160", "H -2.180 3.016 2.609", "H -0.248 1.467 2.915", "H -3.111 1.420 -0.506", "H -0.741 3.973 -1.240", "H 0.065 2.022 -2.583", "H 1.171 2.595 -0.417", "H 1.189 -0.892 -1.780", "H -1.144 -1.062 0.436", "H 0.320 -3.321 0.158", "H 2.245 -0.081 -0.326", "H 2.439 0.719 -1.660", "H 1.473 0.770 1.601", "H 1.202 -0.750 1.544", "H 0.450 -2.357 -1.587", "H 0.009 -4.342 -0.978"]}, "run_times": ["search by a learned potential (OrbMol-v2) plus a model of solvation, 2 runs (26 atoms): 303 to 1,011 s each on 32 vCPUs (Intel Xeon).", "convergence of saddles, with the descents to their ends, by B3LYP-D4 in C-PCM water, in PySCF, 2 runs (26 atoms): 1,114 to 1,953 s each on 8 vCPUs (Intel Xeon).", "relaxation of the lowest candidates by B3LYP-D4 in C-PCM water, in PySCF, 2 runs (26 atoms): 486 to 822 s each on 8 vCPUs (AMD EPYC).", "vibrations by B3LYP-D4 in C-PCM water, in PySCF, 3 runs (26 atoms): 840 to 996 s each on 16 vCPUs (AMD EPYC).", "def2-TZVPD single points in PySCF, in four functionals in SMD water, and in ωB97M-V also in C-PCM and a vacuum, 11 runs (3 to 26 atoms): 18 to 1,388 s each on 4 vCPUs (AMD EPYC, Intel Xeon).", "search by a learned potential (OrbMol-v2) plus a model of solvation, 5 runs (11 to 15 atoms): 15 to 351 s each on 16 vCPUs (AMD EPYC, Intel Xeon).", "relaxation of the lowest candidates by B3LYP-D4 in C-PCM water, in PySCF, 6 runs (3 to 15 atoms): 17 to 277 s each on 4 vCPUs (AMD EPYC, Intel Xeon).", "vibrations by B3LYP-D4 in C-PCM water, in PySCF, 6 runs (3 to 15 atoms): 7 to 371 s each on 4 vCPUs (AMD EPYC, Intel Xeon).", "search by a learned potential (OrbMol-v2) plus a model of solvation, 2 runs (3 to 4 atoms): 10 to 60 s each on 4 vCPUs (AMD EPYC)."]}